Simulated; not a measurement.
{"formula": "C14H19NO5S", "space_group": "P2_1", "property": "band gap", "method": {"name": "HSE06, without phonons or spin–orbit coupling, but for the values that name the coupling", "program": "dft", "known_error": "In our tests on crystals of molecules or rare-gas atoms, HSE06's gap was 2 to 4.6 eV narrower than our G₀W₀'s and 3.8 narrower than one measured band gap, though 0.3 above one edge of absorption."}, "notes": ["HSE06's band edges were sought on its k-mesh, at points where the ground state's bands lie at or near their edges, and where its own levels pointed to a narrower gap. So a place that symmetry doesn't fix is usually taken from those bands, and is only rough.", "Coordinates of k are in the reciprocal axes of the conventional cell."], "structure": {"cell": {"a": 10.769, "b": 5.709, "c": 11.959, "beta": 91.33}, "sites": [["C", "2a", 0.0109, 0, 0.2822], ["C", "2a", 0.0224, 0.4111, 0.4055], ["C", "2a", 0.0873, 0.8518, 0.6514], ["C", "2a", 0.093, 0.6444, 0.7123], ["C", "2a", 0.1211, 0.0573, 0.3396], ["C", "2a", 0.1246, 0.2635, 0.4024], ["C", "2a", 0.1383, 0.3336, 0.0304], ["C", "2a", 0.2553, 0.0381, 0.9191], ["C", "2a", 0.2317, 0.8964, 0.3344], ["C", "2a", 0.264, 0.2223, 0.0104], ["C", "2a", 0.3274, 0.1907, 0.2071], ["C", "2a", 0.3545, 0.0155, 0.3022], ["C", "2a", 0.3635, 0.4025, 0.9848], ["C", "2a", 0.4526, 0.8335, 0.2737], ["H", "2a", 0.0064, 0.8384, 0.2343], ["H", "2a", 0.0278, 0.5707, 0.4543], ["H", "2a", 0.0698, 0.2001, 0.0505], ["H", "2a", 0.1074, 0.4228, 0.9538], ["H", "2a", 0.1684, 0.9636, 0.6469], ["H", "2a", 0.1431, 0.4612, 0.0981], ["H", "2a", 0.1787, 0.5953, 0.7558], ["H", "2a", 0.189, 0.9018, 0.9408], ["H", "2a", 0.2063, 0.3105, 0.4518], ["H", "2a", 0.2243, 0.1191, 0.8407], ["H", "2a", 0.2131, 0.7574, 0.2736], ["H", "2a", 0.2496, 0.8116, 0.4151], ["H", "2a", 0.3456, 0.9574, 0.9052], ["H", "2a", 0.3479, 0.4667, 0.8998], ["H", "2a", 0.3612, 0.5501, 0.0422], ["H", "2a", 0.3818, 0.2951, 0.4187], ["H", "2a", 0.4555, 0.322, 0.9895], ["H", "2a", 0.4451, 0.7698, 0.1884], ["H", "2a", 0.4525, 0.6886, 0.3325], ["O", "2a", 0.3018, 0.0826, 0.1112], ["O", "2a", 0.3253, 0.3998, 0.223], ["O", "2a", 0.3694, 0.5668, 0.5216], ["O", "2a", 0.3913, 0.8664, 0.6663], ["O", "2a", 0.429, 0.4562, 0.7158], ["N", "2a", 0.4154, 0.1346, 0.3973], ["S", "2a", 0.4336, 0.6496, 0.6207]], "relaxed_in": "r²SCAN+rVV10", "starting_structure": "a measured one from the Crystallography Open Database"}, "values": {"band_gap_eV": 5.59, "gap_type": "indirect, but nearly direct", "valence_top_at": "near k = (0.33, 0.4, 0)", "conduction_bottom_at": "near k = (0.5, 0.44, −0.5)", "least_direct_gap_eV": 5.6, "least_direct_gap_at": "near k = (0.5, 0.42, −0.5)", "band_gap_with_spin_orbit_eV": 5.59}, "ground_state": {"method": "r²SCAN+rVV10", "program": "dft", "energy_above_hull_meV_per_atom": 194, "band_gap_eV": 4.78, "magnetic_order": "none"}, "notes_on_the_results": {"notes": ["At their nearest, the two edges' k-points lie 0.28 Å⁻¹ apart.", "Spin–orbit coupling doesn't change the gap in r²SCAN on this structure, and so is taken not to change HSE06's."]}, "run_times": {"this_property": ["HSE06 single point with band energies (80 atoms, 8 k-points, bands at 8 k-points): 90 s on 32 vCPUs (Intel Xeon).", "r²SCAN single point, 2 runs (80 atoms): 14 s (16 k-points) and 48 s (60 k-points) on 16 vCPUs (Intel Xeon).", "r²SCAN single point with band energies, 3 runs (80 atoms, 16 k-points): from 46 s (bands at 44 k-points) to 85 s (bands at 49 k-points) on 16 vCPUs, summing to 3.3 min.", "r²SCAN+SOC single point with band energies (80 atoms, 16 k-points, with a search for the band edges over many further k-points): 5.5 min on 16 vCPUs (Intel Xeon).", "Together these used 3.4 vCPU-hours.", "Of these, the runs added for a study of the band edges with spin–orbit coupling (methods run: r²SCAN, r²SCAN+SOC) used 2.6 vCPU-hours.", "A calculation may also rest on runs that weren't added for it."]}}